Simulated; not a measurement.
{"formula": "YBiMg2O6", "space_group": "R3", "property": "lattice thermal conductivity", "of": {"temperature_K": 300}, "method": {"name": "the phonons' Boltzmann equation with three-phonon, four-phonon and isotope scattering, and wave-like tunnelling between branches, on forces from r²SCAN", "program": "The DFT code, phono3py 4.13 and FourPhonon 1.3, with our own scripts for the force constants", "known_error": "In our test of r²SCAN near 300 K on 44 crystals that are bonded in three dimensions, it lay typically 13% above single crystals' measured values and 50% above polycrystals', and one in ten was off by a factor of 2."}, "notes": ["The crystal is taken as perfectly ordered, and any mixing of its elements on one kind of site, as in a solid solution, would usually lower the conductivity, and greatly if their masses differ widely.", "The conductivity is a mean over directions, for the perfect lattice as it is at 0 K, whether or not that survives to this temperature.", "The force constants were fitted to the forces in 142 randomly displaced supercells, with Born charges found by perturbation theory with r²SCAN.", "The strongest bonds set the cubic forces' share, which says little of a loosely held atom.", "The carriers' medians are weighted by the heat that each mode carries, and that of the free path needn't be the product of the other two. These medians follow whichever modes still carry the heat, so more scattering can raise them.", "Branches are counted from the lowest at each wavevector.", "The phonons' mesh has 1,089 wavevectors, and a listed mode's share of the heat is that of all its equivalent wavevectors together. The modes nearest Γ also stand for the longer waves that the mesh misses, so their shares, and those of the lowest frequencies, depend on the mesh.", "Tunnelling between branches is in the conductivity, and is left out of the shares of the heat and of the medians.", "An element's sites are numbered in the order in which the structure lists them.", "Wavevectors q are in the reciprocal axes of the conventional cell.", "The vibrations are calculated without spin–orbit coupling, which can shift them with such heavy atoms.", "The remaining notes are on the crystal's structure and ground state.", "The gap in r²SCAN is typically 20 to 30% too narrow, by our tests."], "values": {"conductivity_W_per_m_K": 7.7, "conductivity_by_axis_W_per_m_K": {"a": 7.8, "b": 7.8, "c": 7.5}, "isotopically_pure_conductivity_W_per_m_K": 7.7, "conductivity_in_100_nm_grains_W_per_m_K": 4.5, "conductivity_by_axis_within_one_100_nm_grain_W_per_m_K": {"a": 4.6, "b": 4.6, "c": 4.4}, "frequency_below_which_heat_is_carried_in_100_nm_grains_cm-1": {"50%": 79, "90%": 157}, "percent_of_heat_by_the_lowest_three_branches_in_100_nm_grains": 84, "lattice_thermal_diffusivity_mm2_per_s": 2.9, "isochoric_heat_capacity_MJ_per_m3_K": 2.65, "heat_carriers": {"median_free_path_nm": 59, "median_speed_km_per_s": 3.2, "median_lifetime_ps": 17, "percent_of_heat_capacity_that_carries_half_the_heat": 0.64}, "frequency_below_which_heat_is_carried_cm-1": {"50%": 62, "90%": 117}, "percent_of_heat_by_frequency_cm-1": {"0 to 40": 21, "40 to 60": 27, "60 to 80": 20, "80 to 100": 17, "100 to 120": 6, "120 to 140": 1, "140 to 160": 2, "160 to 180": 2, "over 180": 4}, "percent_of_heat_by_branch": {"1": 28, "2": 33, "3": 30, "4": 2, "5": 2, "6": 2, "7 to 30": 4}, "modes_that_carry_the_most_heat": [{"branch": 3, "at": "q = (1/11, 0, 0)", "equivalent_wavevectors": 6, "frequency_cm-1": 41, "speed_km_per_s": 6.2, "lifetime_ps": 47, "percent_of_heat": 7.2}, {"branch": 2, "at": "q = (1/11, 0, 0)", "equivalent_wavevectors": 6, "frequency_cm-1": 24, "speed_km_per_s": 3.7, "lifetime_ps": 71, "percent_of_heat": 3.9}, {"branch": 1, "at": "q = (1/11, 0, 0)", "equivalent_wavevectors": 6, "frequency_cm-1": 21, "speed_km_per_s": 3.3, "lifetime_ps": 77, "percent_of_heat": 3.3}, {"branch": 3, "at": "q = (0, 0, 1/3)", "equivalent_wavevectors": 2, "frequency_cm-1": 44, "speed_km_per_s": 5.5, "lifetime_ps": 54, "percent_of_heat": 3.0}, {"branch": 1, "at": "q = (0, 1/11, 1/3)", "equivalent_wavevectors": 6, "frequency_cm-1": 34, "speed_km_per_s": 3.3, "lifetime_ps": 63, "percent_of_heat": 2.7}, {"branch": 3, "at": "q = (1/11, 0, 1/3)", "equivalent_wavevectors": 6, "frequency_cm-1": 60, "speed_km_per_s": 5.6, "lifetime_ps": 19, "percent_of_heat": 2.5}, {"branch": 2, "at": "q = (0, 1/11, 1/3)", "equivalent_wavevectors": 6, "frequency_cm-1": 36, "speed_km_per_s": 3.5, "lifetime_ps": 46, "percent_of_heat": 2.4}, {"branch": 3, "at": "q = (1/11, 1/11, 0)", "equivalent_wavevectors": 6, "frequency_cm-1": 69, "speed_km_per_s": 5.7, "lifetime_ps": 20, "percent_of_heat": 2.1}], "heat_capacity_weighted_anharmonic_linewidth_percent_of_frequency": 1.5, "cubic_forces_at_classical_thermal_displacements_percent_of_harmonic": 15, "four_phonon_percent_of_heat_carrying_phonons_scattering": 3, "tunnelling_percent_of_conductivity": 3}, "structure": {"cell": {"a": 5.406, "c": 14.452}, "sites": [["Y", "3a", 0, 0, 0], ["Bi", "3a", 0, 0, 0.4885], ["Mg", "3a", 0, 0, 0.2814], ["Mg", "3a", 0, 0, 0.7844], ["O", "9b", 0.0056, 0.3105, 0.884], ["O", "9b", 0.028, 0.635, 0.0545]], "relaxed_in": "r²SCAN", "starting_structure": "a calculated one from the Alexandria database"}, "ground_state": {"method": "r²SCAN", "program": "dft", "energy_above_hull_meV_per_atom": 25, "magnetic_order": "none"}, "notes_on_the_results": {"notes": ["The conductivity would be 3% higher without four-phonon scattering, and unchanged in the relaxation-time approximation.", "Our own correction for the longest sound waves, which phono3py's mesh samples poorly, gives 14% of the conductivity.", "The grains' walls are taken to scatter every phonon. The conductivity in grains includes 0.25 W/(m K) of tunnelling, which was calculated again with the walls' scattering added to the modes' widths. The values by axis within one grain include tunnelling.", "Tunnelling isn't calculated again for the mean values without four-phonon scattering and with one isotope of each element, but is held at 0.25 W/(m K).", "By the fitted force constants, the lowest optical mode at Γ is 166 cm⁻¹, moving the atoms mostly along c, with 58% of its kinetic energy on Y, 25% on Bi and 14% on Mg; and the lowest mode of the waves that double the cell, at q = (1/2, 0, 1/2), is 90 cm⁻¹, with 48% of its kinetic energy on Bi, 26% on O (17% on O2) and 19% on Y. A mode can be low because its atoms are heavy, so these shares needn't show which atom is held most loosely.", "A separate calculation of its harmonic spectrum, by frozen waves, found no imaginary mode at its own wavevectors."]}, "run_times": {"this_property": ["Drawing of randomly displaced supercells: 2 s on 4 vCPUs (AMD EPYC).", "r²SCAN single point, 116 runs: from 10 s (30 atoms, 12 k-points) to 25 s (50 atoms, 2×2×2 k-mesh) on 4 vCPUs (AMD EPYC), summing to 32 min.", "r²SCAN single point, 30 runs (50 atoms): from 7 s (9 k-points) to 12 s (12 k-points) on 16 vCPUs (AMD EPYC), summing to 4.0 min.", "r²SCAN DFPT permittivity and Born charges with their ground state (10 atoms, 5×5×5 k-mesh, further k-points of its own for the field's response): 13 s on 16 vCPUs (AMD EPYC).", "phono3py and FourPhonon, phonon Boltzmann transport with three-phonon scattering and randomly sampled four-phonon processes, after a fit of force constants to given forces (10 atoms, 1,089 three-phonon q-points): 5.6 min on 16 vCPUs (AMD EPYC).", "Together these used 4.8 vCPU-hours."]}}